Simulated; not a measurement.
{"formula": "Rb3SrZn2F9", "space_group": "P-3m1", "property": "relaxed structure and formation energy", "method": {"name": "r²SCAN", "program": "dft", "known_error": "On oxides and halides in our tests, it missed measured formation enthalpies by 0.07 eV per atom and volumes by 1% on average. Its competing phases and elements may have used any of our builds. Put on one zero, their energies agreed within 0.13 meV per atom in nine of ten, but about one magnetic run in fifty ended in another state."}, "notes": ["A learned potential took the relaxation's first steps, and DFT finished it. No distortion of lower symmetry was looked for, except any that an order of spins or orbitals brings, so the crystal may be unstable against one.", "The hull is built from a list of measured and predicted phases of these elements, in the same method. Most of those were relaxed by a learned potential and then loosely by DFT, which in a few left the potential's cell as it was.", "A label such as Rb1 counts that element's sites, in the structure's order.", "The formation energy is relative to bcc Rb, fcc Sr (ferromagnetic in r²SCAN, unlike the real metal; the moments lower that metal by about 8 meV per Sr atom), hcp Zn and F₂ molecules.", "Our list of phases has no other structure of this formula, so none was compared.", "The gap of a halide in r²SCAN is typically 25 to 35% too narrow, by our tests."], "structure": {"cell": {"a": 6.035, "c": 7.551}, "sites": [["Rb", "1a", 0, 0, 0], ["Rb", "2d", "1/3", "2/3", 0.3135], ["Sr", "1b", 0, 0, 0.5], ["Zn", "2d", "1/3", "2/3", 0.8481], ["F", "3e", 0.5, 0, 0], ["F", "6i", 0.178, 0.822, 0.6909]], "relaxed_in": "r²SCAN", "before_relaxation": {"source": "a calculated one from the Alexandria database", "space_group": "P-3m1", "cell": {"a": 6.15, "c": 7.676}, "sites": [["Rb", "1a", 0, 0, 0], ["Rb", "2d", "1/3", "2/3", 0.3114], ["Sr", "1b", 0, 0, 0.5], ["Zn", "2d", "1/3", "2/3", 0.8453], ["F", "3e", 0.5, 0, 0], ["F", "6i", 0.1773, 0.8227, 0.6889]]}}, "values": {"formation_energy_eV_per_atom": -3.088, "energy_above_hull_meV_per_atom": 32, "cohesive_energy_eV_per_atom": 4.08, "band_gap_eV": 5.45, "gap_is_direct": true, "least_direct_gap_eV": 5.45, "density_g_per_cm3": 4.5, "volume_Å3_per_atom": 15.88, "magnetic_order": "none", "dimensions_of_bonding": 3, "is_polar": false, "nearest_neighbours_Å": {"Zn–F": 2.01, "Sr–F": 2.35, "Rb–F": 2.94}, "neighbours": {"Rb1": "12 F (6 at 2.98 and 6 at 3.02 Å) [RbF₁₂ cuboctahedron]", "Rb2": "12 F (3 at 2.94, 6 at 3.02 and 3 at 3.28 Å) [RbF₁₂ cuboctahedron]", "Sr": "6 F at 2.35 Å [SrF₆ octahedron, angles 86 to 94°]", "Zn": "6 F (3 at 2.01 and 3 at 2.09 Å) [ZnF₆ octahedron]", "F1": "2 Zn at 2.09 Å (180° apart) and 4 Rb (2 at 2.94 and 2 at 3.02 Å)", "F2": "1 Zn at 2.01 Å, 1 Sr at 2.35 Å and 4 Rb (1 at 2.98, 2 at 3.02 and 1 at 3.28 Å)"}, "shortest_distances_of_other_pairs_Å": {"Rb–Zn": 3.51, "Rb–Sr": 3.76}, "lowest_mixture_of_other_formulas": [{"formula": "Rb3Zn2F7", "space_group": "I4/mmm", "share_of_atoms": 0.8, "formation_energy_eV_per_atom": -2.84, "structure_is_by_analogy": true}, {"formula": "SrF2", "space_group": "Fm-3m", "share_of_atoms": 0.2, "formation_energy_eV_per_atom": -4.24, "structure_is_from": "the Materials Project"}], "energy_above_that_mixture_meV_per_atom": 32}, "notes_on_the_results": {"notes": ["Through its 6 F, Sr shares corners with 6 Zn. Through its 6 F, Zn shares corners with 3 Sr and 3 Zn (Zn–F–Zn 180°). That count leaves out Rb.", "No moments survive from a start with parallel spins.", "The band gap is direct, at Γ. The valence bands are as high at L, to within 0.01 eV."]}, "run_times": {"relaxation_and_ground_state": ["The learned potential PET-MAD, first guess at the structure, which DFT may not use (15 atoms): 10 s on 4 vCPUs (AMD EPYC).", "r²SCAN single point, 2 runs (15 atoms): 13 s (36 k-points, spin-polarised) and 18 s (144 k-points) on 4 vCPUs (Intel Xeon).", "r²SCAN relaxation (15 atoms, 36 k-points, 3 steps): 10 s on 4 vCPUs (Intel Xeon).", "r²SCAN single point with band energies, 2 runs (15 atoms, 36 k-points): 8 s (bands at 13 k-points) and 15 s (bands at 38 k-points) on 4 vCPUs (Intel Xeon).", "Together these used 4.9 vCPU-minutes."]}}